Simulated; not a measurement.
{"formula": "C13H12AlCl3N2", "space_group": "P-1", "property": "spin–orbit splittings at the band edges", "method": {"name": "r²SCAN with spin–orbit coupling", "program": "dft", "known_error": "In our tests on 11 semiconductors with no atom heavier than tellurium, r²SCAN's split-off energies were typically 5% under the measured ones (in Carrier and Wei, arXiv:cond-mat/0403409), while its gaps are usually too narrow, and its spin splittings have had only one test against measurement (Sakano et al., arXiv:1205.3005)."}, "notes": ["The bands, and so the gap, were made self-consistent with spin–orbit coupling, with no atom moved.", "The crystal has an inversion, which with time reversal keeps every level twofold, so no band's spins are split.", "Coordinates of k are in the reciprocal axes of the conventional cell.", "The remaining notes are on the crystal's structure and ground state.", "In a crystal of molecules, the gap in r²SCAN+rVV10 was typically 35 to 45% narrower than by G₀W₀ in our tests."], "structure": {"cell": {"a": 8.44, "b": 9.888, "c": 9.98, "alpha": 100.83, "beta": 114.31, "gamma": 98.54}, "sites": [["N", "2i", 0.0072, 0.4267, 0.1999], ["N", "2i", 0.2369, 0.494, 0.7987], ["H", "2i", 0.0111, 0.7387, 0.0498], ["H", "2i", 0.0673, 0.0208, 0.3912], ["H", "2i", 0.137, 0.2151, 0.7638], ["H", "2i", 0.1366, 0.4541, 0.2175], ["H", "2i", 0.1699, 0.7319, 0.6925], ["H", "2i", 0.1688, 0.9942, 0.1662], ["H", "2i", 0.288, 0.5878, 0.4509], ["H", "2i", 0.3061, 0.5911, 0.876], ["H", "2i", 0.333, 0.9854, 0.8119], ["H", "2i", 0.3341, 0.1173, 0.0489], ["H", "2i", 0.3817, 0.0417, 0.5739], ["H", "2i", 0.4916, 0.8237, 0.6013], ["Al", "2i", 0.387, 0.4113, 0.7333], ["C", "2i", -0.0006, 0.7929, 0.3186], ["C", "2i", 0.0605, 0.67, 0.334], ["C", "2i", 0.063, 0.4705, 0.7577], ["C", "2i", 0.0841, 0.72, 0.8665], ["C", "2i", 0.0815, 0.7937, -0.0017], ["C", "2i", 0.1149, 0.9259, 0.4045], ["C", "2i", 0.1728, 0.789, 0.7977], ["C", "2i", 0.1713, 0.9368, 0.0636], ["C", "2i", 0.2393, 0.6821, 0.4357], ["C", "2i", 0.2631, 0.9316, 0.8645], ["C", "2i", 0.2632, 0.0058, -0.0023], ["C", "2i", 0.2922, 0.9375, 0.5065], ["C", "2i", 0.354, 0.8157, 0.5218], ["Cl", "2i", 0.2577, 0.313, 0.4936], ["Cl", "2i", 0.3971, 0.4055, 0.2043], ["Cl", "2i", 0.4926, 0.2636, 0.8548]], "relaxed_in": "r²SCAN+rVV10", "starting_structure": "a measured one from the Crystallography Open Database"}, "values": {"r²SCAN_gap_without_the_coupling_eV": 3.26, "r²SCAN_gap_with_the_coupling_eV": 3.26, "valence_top_at": "near k = (−0.4, 0.23, 0.21)", "conduction_bottom_at": "zone-boundary point k = (0.5, −0.5, 0)", "valence_spin_splitting_meV": 0, "valence_spin_splitting_coefficient_α_eV_Å": 0, "conduction_spin_splitting_meV": 0, "conduction_spin_splitting_coefficient_α_eV_Å": 0}, "ground_state": {"method": "r²SCAN+rVV10", "program": "dft", "energy_above_hull_meV_per_atom": 166, "magnetic_order": "none"}, "notes_on_the_results": {"notes": ["Without the coupling, neither edge is a threefold level that lies clear of the other bands, so no split-off energy is given."]}, "run_times": {"this_property": ["r²SCAN single point, 2 runs (62 atoms): 12 s (18 k-points) and 12 s (60 k-points) on 16 vCPUs.", "r²SCAN single point with band energies, 2 runs (62 atoms, 18 k-points): 34 s (bands at 38 k-points) and 1.7 min (bands at 69 k-points) on 16 vCPUs (Intel Xeon).", "r²SCAN+SOC single point with band energies (62 atoms, 18 k-points, with a search for the band edges over many further k-points): 46 s on 16 vCPUs (Intel Xeon).", "Together these used 55 vCPU-minutes."]}}